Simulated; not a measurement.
{"formula": "Dy3Zn11", "space_group": "Immm", "property": "electric field gradients and quadrupole couplings", "method": {"name": "r²SCAN", "program": "our DFT code", "known_error": "In our tests on 74 crystals, 83 quadrupole couplings of various elements lay typically 10% from the measured ones, and within 25% four times in five, though small ones can be far off."}, "notes": ["The gradients are for atoms at rest. Vzz is the tensor's principal value of largest size. A coupling is the size of eQVzz/h, for the isotope's tabulated quadrupole moment Q (Stone, IAEA, INDC(NDS)-0833, 2021). A site's number counts its element's sites in the structure's order.", "In our tests on five metals of lanthanides with 4f in the core, each relaxed in both codes, our DFT code's and VASP's gradients at atoms other than the lanthanide and Pt differed by up to a quarter, and small ones and their asymmetries by more.", "Any hyperfine field from the 4f moments of Dy is left out.", "The remaining notes are on the crystal's structure and ground state.", "Dy is calculated as trivalent, with its 4f electrons held in the core, so their moment and levels are left out. Its PAW file is pslibrary's, regenerated with an added f projector that was set by agreement with VASP."], "caution": "Some of these results are doubtful; see the notes after them.", "values": {"sites": {"Dy1": {"Vzz_1e21_V_per_m2": null}, "Dy2": {"Vzz_1e21_V_per_m2": null}, "Zn1": {"Vzz_1e21_V_per_m2": 2.12, "asymmetry": 0.96, "Vzz_axis": "along b", "isotope": "67Zn", "quadrupole_coupling_size_MHz": 6.24, "highest_NQR_line_MHz": 1.66}, "Zn2": {"Vzz_1e21_V_per_m2": -2.47, "asymmetry": 0.02, "Vzz_axis": "along c", "isotope": "67Zn", "quadrupole_coupling_size_MHz": 7.29, "highest_NQR_line_MHz": 2.19}, "Zn3": {"Vzz_1e21_V_per_m2": 2.33, "asymmetry": 0.58, "Vzz_axis": "towards a neighbouring Zn", "isotope": "67Zn", "quadrupole_coupling_size_MHz": 6.88, "highest_NQR_line_MHz": 1.95}, "Zn4": {"Vzz_1e21_V_per_m2": 3.12, "asymmetry": 0.2, "Vzz_axis": "towards a neighbouring Zn", "isotope": "67Zn", "quadrupole_coupling_size_MHz": 9.2, "highest_NQR_line_MHz": 2.74}}}, "structure": {"cell": {"a": 4.331, "b": 8.734, "c": 12.794}, "sites": [["Dy", "2a", 0, 0, 0], ["Dy", "4i", 0, 0, 0.293], ["Zn", "2d", 0.5, 0, 0.5], ["Zn", "4h", 0, 0.1812, 0.5], ["Zn", "8l", 0, 0.2827, 0.1396], ["Zn", "8l", 0, 0.3599, 0.3434]], "relaxed_in": "r²SCAN", "starting_structure": "a calculated one from the Materials Project"}, "ground_state": {"method": "r²SCAN", "program": "our DFT code", "energy_above_hull_meV_per_atom": 0, "magnetic_order_without_4f_moments": "none"}, "notes_on_the_results": {"notes": ["In 10²¹ V/m², Vzz comes out as −17.4 (asymmetry 0.29) at Dy1 and +6.62 (asymmetry 0.03) at Dy2. That isn't given as a value, since the 4f electrons are frozen as a round shell, which leaves out their own gradient.", "Where the asymmetry is near 1, Vzz's sign and axis say little."]}, "run_times": {"this_property": ["Our DFT code, r²SCAN single point with electric field gradients, 2 runs (14 atoms): 13 s (400 k-points) and 27 s (864 k-points) on 16 vCPUs (AMD EPYC)."]}}